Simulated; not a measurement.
{"material": "Mo on AlGaSb₂(110)", "family": "semiconductors under one contact", "design": {"semiconductor": "AlGaSb2", "face": "(110)", "contact": "Mo"}, "name": "Mo on AlGaSb₂(110)", "semiconductor": "AlGaSb2", "semiconductor_face": "(110)", "contact": "Mo", "contact_structure": "bcc", "contact_space_group": "Im-3m", "spin": "none, so any magnetic order is left out", "terminating_element": null, "segregated_element": null, "method": "Periodic cells of alternating semiconductor and contact, each with two interfaces and its own orientation of the contact, which takes the strain. The learned potential PET-MAD chose each cell's endings and arrangement. Our DFT code then relaxed all but the semiconductor's middle in r²SCAN (PAW, 480 eV). A barrier joins r²SCAN's Fermi level to the bulk's HSE06 band edges through the electrostatic potential in that middle, with spin–orbit coupling in the valence edge. It and the interface energy are means of the cell's two interfaces. The interface energy is against the bulk semiconductor and the strained contact, whose strain energy is the learned potential's, at the chemical potentials given, which are in the middle of any range that is left free, and against the pure element for any added atoms. That with no reservoir has each cell at the potentials that favour it least, of those that the two crystals allow with the difference between the two mixed elements held as given. A relaxation has settled once its forces are under 0.12 eV/Å and the next step promises under 0.03 eV, or once they are under 0.35 eV/Å and two steps have gained under 0.03 eV.", "check_against_measurements": {"summary": "The calculated electron barriers were compared with 84 published values, for cleanly laid metals and a few silicides on 16 semiconductors, and their difference between two semiconductors under one contact was 0.42 eV off (root mean square), or 0.38 eV without two partly finished cases. Diamond, SiC, GaN and ZnO were then set aside, as their barriers had been 0.6 to 1.2 eV off in separate checks of changing the contact, and on the other eleven it was 0.30 eV off, against 0.58 eV for predicting none, with barriers that were 0.16 eV too low on average, and nearly 0.4 eV on ZnS, ZnTe and CdTe. The difference between two contacts on one III–V crystal was worse than predicting none, and so was that between two nitrides or other such compounds on Si or Ge. On Ge, counting a later comparison, six of the seven contacts that were calculated under 0.35 eV measure 0.49 to 0.60. The ordered alloys, InAs, GaSb, AlSb, AlP, BP, BAs, BeTe, CdSe, the polar faces of CdS, compound contacts on any of these but Si and Ge, hole barriers, interface energies and the effect of changing the face are unchecked.", "properties": {"electron barrier": {"bar": "missed, with an error in a change of 0.42 eV, against a bar of 0.40 and 1.50 for predicting no change, once two partly finished cases are counted", "least_change_taken_as_resolved": "0.45 eV"}}, "failed": {"a barrier's change between two contacts on one III–V crystal": "an error in a change of 0.22 eV, against a bar of 0.40 and 0.17 for predicting no change", "a barrier's change between two nitrides or other such compounds on Si or Ge": "an error in a change of 0.36 eV, against a bar of 0.40 and 0.26 for predicting no change"}}, "notes": ["with one cell, the barrier is that of the arrangement found, and another search could give a different one", "every interface is clean and at 0 K; the search lets the outer 3 to 4 Å of each crystal mix, which for a reactive metal can take up most or all of the contact, as that may be only 11 Å thick", "the search is short and can miss the lowest arrangement, and the barriers have no image lowering or band bending", "the k-mesh is shifted to leave out the zone's centre, so states at a band's very edge aren't sampled; a negative barrier means that the Fermi level lies in the band, and its size is rough", "VASP supplied the band edges' small steps from the k-mesh to the true extrema, and the spin–orbit shift", "the two mixed elements' chemical potentials differ as the energies of formation of AlSb and GaSb do, or as nearly as the contact allows", "AlGaSb₂ is an ordered crystal, which stands for the alloy with equal parts", "a parent compound's calculated gap is 0.2 to 0.4 eV too narrow, so this crystal's is probably narrower than the real alloy's"], "electron_barrier_eV": 0.31, "hole_barrier_eV": 0.54, "hse06_band_gap_eV": 0.85, "interface_energy_J_per_m2": 0.83, "interface_energy_with_no_reservoir_J_per_m2": 0.92, "values_are": "means over the cells", "cells_without_a_result": 0, "barrier_standard_error_eV": 0.14, "barrier_standard_error_is": "from the 0.14 eV by which such a contact's cells usually scatter", "chemical_potentials_against_the_elements_eV": {"Al": -0.3, "Ga": -0.23, "Sb": -0.23, "Mo": 0.0}, "cells": [{"contact_face": "(100)", "contact_strains_percent": [3.7, -2.4], "area_angstrom2": 80.4, "formula": "Al23Ga20Mo64Sb39", "electron_barrier_eV": 0.31, "hole_barrier_eV": 0.54, "interface_energy_J_per_m2": 0.83, "k_mesh": [4, 2, 1], "largest_force_eV_per_angstrom": 0.117, "relaxation_settled": true, "thickest_mixed_layer_angstrom": 0.0, "contact_atoms": 64, "contact_atoms_over_3.6_angstrom_from_the_semiconductors": 32, "structure_from_the_learned_potential": {"lattice_angstrom": [[0.0, 6.152, 0.0], [-13.075, 0.0, 0.0], [-4.925, 1.518, 41.278]], "species": ["Mo", "Mo", "Mo", "Mo", "Mo", "Mo", "Mo", "Mo", "Mo", "Mo", "Mo", "Mo", "Mo", "Mo", "Mo", "Mo", "Mo", "Mo", "Mo", "Mo", "Mo", "Mo", "Mo", "Mo", "Ga", "Al", "Al", "Al", "Al", "Sb", "Sb", "Sb", "Sb", "Sb", "Sb", "Ga", "Ga", "Ga", "Al", "Sb", "Al", "Al", "Sb", "Sb", "Sb", "Sb", "Sb", "Ga", "Ga", "Ga", "Sb", "Al", "Sb", "Al", "Sb", "Al", "Ga", "Sb", "Ga", "Sb", "Ga", "Sb", "Sb", "Al", "Sb", "Al", "Sb", "Al", "Ga", "Sb", "Ga", "Sb", "Ga", "Sb", "Sb", "Al", "Sb", "Al", "Sb", "Al", "Ga", "Sb", "Ga", "Sb", "Ga", "Sb", "Sb", "Sb", "Al", "Al", "Sb", "Al", "Ga", "Ga", "Ga", "Sb", "Sb", "Sb", "Sb", "Sb", "Sb", "Al", "Al", "Al", "Al", "Ga", "Mo", "Mo", "Mo", "Mo", "Mo", "Mo", "Mo", "Mo", "Mo", "Mo", "Mo", "Mo", "Mo", "Mo", "Mo", "Mo", "Mo", "Mo", "Mo", "Mo", "Mo", "Mo", "Mo", "Mo", "Mo", "Mo", "Mo", "Mo", "Mo", "Mo", "Mo", "Mo", "Mo", "Mo", "Mo", "Mo", "Mo", "Mo", "Mo", "Mo"], "cartesian_positions_angstrom": [[-12.52, 0.613, -19.406], [-9.259, 0.613, -19.404], [-9.258, 3.688, -19.394], [-12.521, 3.687, -19.398], [-5.985, 0.619, -19.369], [-2.716, 0.619, -19.375], [-5.985, 3.688, -19.368], [-2.715, 3.688, -19.37], [-10.89, 2.148, -17.792], [-7.614, 5.225, -17.769], [-10.889, 5.219, -17.779], [-1.088, 5.224, -17.774], [-4.351, 5.232, -17.76], [-4.35, 2.16, -17.74], [-7.633, 2.154, -17.75], [-1.07, 2.154, -17.751], [-12.54, 0.617, -16.299], [-9.234, 0.617, -16.299], [-9.246, 3.661, -16.263], [-12.528, 3.661, -16.264], [-5.995, 0.56, -16.248], [-2.704, 0.56, -16.249], [-5.992, 3.733, -16.232], [-2.707, 3.734, -16.232], [-4.351, 2.132, -14.898], [-10.885, 5.238, -14.914], [-7.588, 2.14, -14.734], [-1.111, 2.14, -14.735], [-10.886, 2.134, -14.722], [-4.35, 5.23, -14.417], [-7.814, 5.209, -14.406], [-0.882, 5.206, -14.406], [-6.6, 1.744, -12.058], [-10.887, 1.39, -12.07], [-2.1, 1.744, -12.056], [-4.351, 0.251, -11.917], [-0.113, 6.14, -11.843], [-8.589, 6.141, -11.838], [-10.892, 2.982, -9.893], [-4.354, 4.706, -9.83], [-6.51, 3.132, -9.8], [-2.198, 3.133, -9.8], [-13.05, 4.554, -9.746], [-8.732, 4.553, -9.744], [-6.526, 1.55, -7.644], [-2.182, 1.55, -7.645], [-10.892, 1.547, -7.64], [0.009, 6.167, -7.614], [-4.355, 6.169, -7.61], [-8.719, 6.168, -7.612], [-8.716, 4.62, -5.448], [-10.896, 3.076, -5.448], [-4.358, 4.62, -5.448], [-6.537, 3.076, -5.448], [0.0, 4.62, -5.448], [-2.179, 3.076, -5.448], [-8.716, 0.0, -3.269], [-10.896, 1.532, -3.269], [-4.358, 0.0, -3.269], [-6.537, 1.532, -3.269], [0.0, 0.0, -3.269], [-2.179, 1.532, -3.269], [-8.716, 4.62, -1.09], [-10.896, 3.076, -1.09], [-4.358, 4.62, -1.09], [-6.537, 3.076, -1.09], [0.0, 4.62, -1.09], [-2.179, 3.076, -1.09], [-8.716, 0.0, 1.09], [-10.896, 1.532, 1.09], [-4.358, 0.0, 1.09], [-6.537, 1.532, 1.09], [0.0, 0.0, 1.09], [-2.179, 1.532, 1.09], [-8.716, 4.62, 3.269], [-10.896, 3.076, 3.269], [-4.358, 4.62, 3.269], [-6.537, 3.076, 3.269], [0.0, 4.62, 3.269], [-2.179, 3.076, 3.269], [-8.716, 0.0, 5.448], [-10.896, 1.532, 5.448], [-4.358, 0.0, 5.448], [-6.537, 1.532, 5.448], [0.0, 0.0, 5.448], [-2.179, 1.532, 5.448], [-8.74, 4.533, 7.568], [-13.058, 4.53, 7.567], [-2.204, 3.105, 7.61], [-6.521, 3.106, 7.611], [-4.362, 4.678, 7.655], [-10.899, 2.962, 7.701], [-8.599, 6.132, 9.652], [-0.123, 6.13, 9.652], [-4.361, 0.233, 9.732], [-10.898, 1.374, 9.884], [-2.116, 1.726, 9.876], [-6.604, 1.728, 9.88], [-7.837, 5.177, 12.222], [-0.895, 5.179, 12.22], [-4.368, 5.199, 12.229], [-10.901, 2.106, 12.538], [-1.12, 2.11, 12.554], [-7.61, 2.111, 12.557], [-10.9, 5.208, 12.73], [-4.367, 2.101, 12.732], [-2.724, 3.707, 14.049], [-6.012, 3.707, 14.053], [-2.717, 0.53, 14.063], [-6.014, 0.53, 14.067], [-12.543, 3.634, 14.085], [-9.264, 3.634, 14.089], [-9.252, 0.591, 14.12], [-12.553, 0.591, 14.117], [-1.084, 2.13, 15.568], [-7.651, 2.131, 15.575], [-4.368, 2.136, 15.568], [-4.368, 5.207, 15.58], [-1.103, 5.2, 15.591], [-10.902, 5.197, 15.598], [-7.63, 5.202, 15.596], [-10.904, 2.125, 15.615], [-2.736, 3.663, 17.185], [-6.004, 3.664, 17.192], [-2.736, 0.594, 17.188], [-6.004, 0.595, 17.193], [-12.538, 3.664, 17.215], [-9.274, 3.664, 17.219], [-12.537, 0.589, 17.223], [-9.275, 0.589, 17.228], [-7.634, 2.13, 18.736], [-4.371, 2.131, 18.723], [-1.104, 2.13, 18.724], [-10.905, 2.13, 18.752], [-7.639, 5.206, 18.744], [-4.371, 5.206, 18.723], [-1.098, 5.206, 18.734], [-10.905, 5.206, 18.754], [-9.271, 0.593, 20.376], [-6.004, 0.593, 20.355], [-2.738, 0.592, 20.343], [-12.544, 0.592, 20.366], [-9.271, 3.67, 20.376], [-6.009, 3.669, 20.363], [-2.738, 3.668, 20.347], [-12.539, 3.668, 20.372]]}, "structure_relaxed_in_r2scan": {"lattice_angstrom": [[0.0, 6.152, 0.0], [-13.075, 0.0, 0.0], [-4.921, 1.512, 41.213]], "species": ["Mo", "Mo", "Mo", "Mo", "Mo", "Mo", "Mo", "Mo", "Mo", "Mo", "Mo", "Mo", "Mo", "Mo", "Mo", "Mo", "Mo", "Mo", "Mo", "Mo", "Mo", "Mo", "Mo", "Mo", "Ga", "Al", "Al", "Al", "Al", "Sb", "Sb", "Sb", "Sb", "Sb", "Sb", "Ga", "Ga", "Ga", "Al", "Sb", "Al", "Al", "Sb", "Sb", "Sb", "Sb", "Sb", "Ga", "Ga", "Ga", "Sb", "Al", "Sb", "Al", "Sb", "Al", "Ga", "Sb", "Ga", "Sb", "Ga", "Sb", "Sb", "Al", "Sb", "Al", "Sb", "Al", "Ga", "Sb", "Ga", "Sb", "Ga", "Sb", "Sb", "Al", "Sb", "Al", "Sb", "Al", "Ga", "Sb", "Ga", "Sb", "Ga", "Sb", "Sb", "Sb", "Al", "Al", "Sb", "Al", "Ga", "Ga", "Ga", "Sb", "Sb", "Sb", "Sb", "Sb", "Sb", "Al", "Al", "Al", "Al", "Ga", "Mo", "Mo", "Mo", "Mo", "Mo", "Mo", "Mo", "Mo", "Mo", "Mo", "Mo", "Mo", "Mo", "Mo", "Mo", "Mo", "Mo", "Mo", "Mo", "Mo", "Mo", "Mo", "Mo", "Mo", "Mo", "Mo", "Mo", "Mo", "Mo", "Mo", "Mo", "Mo", "Mo", "Mo", "Mo", "Mo", "Mo", "Mo", "Mo", "Mo"], "cartesian_positions_angstrom": [[-12.525, 0.613, -19.384], [-9.25, 0.612, -19.374], [-9.248, 3.69, -19.372], [-12.524, 3.692, -19.374], [-5.988, 0.613, -19.359], [-2.713, 0.613, -19.36], [-5.991, 3.695, -19.345], [-2.711, 3.695, -19.352], [-10.888, 2.146, -17.734], [-7.616, 5.23, -17.746], [-10.889, 5.225, -17.776], [-1.085, 5.23, -17.755], [-4.349, 5.232, -17.734], [-4.349, 2.153, -17.745], [-7.625, 2.154, -17.734], [-1.076, 2.153, -17.741], [-12.553, 0.625, -16.292], [-9.228, 0.625, -16.287], [-9.238, 3.666, -16.267], [-12.541, 3.666, -16.268], [-6.014, 0.577, -16.251], [-2.684, 0.575, -16.253], [-6.009, 3.761, -16.224], [-2.691, 3.762, -16.227], [-4.348, 2.158, -14.962], [-10.891, 5.229, -14.932], [-7.59, 2.157, -14.682], [-1.111, 2.157, -14.683], [-10.891, 2.151, -14.708], [-4.35, 5.245, -14.447], [-7.856, 5.202, -14.384], [-0.845, 5.202, -14.384], [-6.621, 1.762, -12.051], [-10.89, 1.353, -12.102], [-2.084, 1.762, -12.052], [-4.353, 0.249, -11.964], [-0.148, 6.142, -11.834], [-8.557, 6.143, -11.832], [-10.892, 2.952, -9.896], [-4.354, 4.723, -9.845], [-6.51, 3.137, -9.788], [-2.198, 3.136, -9.789], [-13.043, 4.548, -9.761], [-8.741, 4.548, -9.76], [-6.527, 1.539, -7.64], [-2.184, 1.539, -7.64], [-10.894, 1.532, -7.636], [0.01, 6.156, -7.623], [-4.356, 6.166, -7.613], [-8.722, 6.156, -7.623], [-8.716, 4.62, -5.448], [-10.896, 3.076, -5.448], [-4.358, 4.62, -5.448], [-6.537, 3.076, -5.448], [0.0, 4.62, -5.448], [-2.179, 3.076, -5.448], [-8.716, 0.0, -3.269], [-10.896, 1.532, -3.269], [-4.358, 0.0, -3.269], [-6.537, 1.532, -3.269], [0.0, 0.0, -3.269], [-2.179, 1.532, -3.269], [-8.716, 4.62, -1.09], [-10.896, 3.076, -1.09], [-4.358, 4.62, -1.09], [-6.537, 3.076, -1.09], [0.0, 4.62, -1.09], [-2.179, 3.076, -1.09], [-8.716, 0.0, 1.09], [-10.896, 1.532, 1.09], [-4.358, 0.0, 1.09], [-6.537, 1.532, 1.09], [0.0, 0.0, 1.09], [-2.179, 1.532, 1.09], [-8.716, 4.62, 3.269], [-10.896, 3.076, 3.269], [-4.358, 4.62, 3.269], [-6.537, 3.076, 3.269], [0.0, 4.62, 3.269], [-2.179, 3.076, 3.269], [-8.716, 0.0, 5.448], [-10.896, 1.532, 5.448], [-4.358, 0.0, 5.448], [-6.537, 1.532, 5.448], [0.0, 0.0, 5.448], [-2.179, 1.532, 5.448], [-8.744, 4.539, 7.584], [-13.05, 4.538, 7.583], [-2.2, 3.117, 7.607], [-6.52, 3.116, 7.608], [-4.36, 4.701, 7.67], [-10.897, 2.943, 7.713], [-8.566, 6.13, 9.658], [-0.153, 6.128, 9.657], [-4.361, 0.225, 9.791], [-10.897, 1.344, 9.924], [-2.094, 1.742, 9.873], [-6.626, 1.744, 9.877], [-7.876, 5.176, 12.207], [-0.86, 5.178, 12.207], [-4.367, 5.222, 12.274], [-10.902, 2.128, 12.535], [-1.13, 2.133, 12.509], [-7.605, 2.133, 12.512], [-10.902, 5.203, 12.759], [-4.37, 2.133, 12.781], [-2.711, 3.737, 14.05], [-6.027, 3.738, 14.052], [-2.705, 0.554, 14.079], [-6.033, 0.552, 14.081], [-12.555, 3.642, 14.093], [-9.251, 3.642, 14.098], [-9.239, 0.6, 14.113], [-12.568, 0.601, 14.113], [-1.093, 2.128, 15.562], [-7.642, 2.128, 15.569], [-4.368, 2.127, 15.568], [-4.369, 5.206, 15.564], [-1.103, 5.205, 15.575], [-10.905, 5.199, 15.603], [-7.632, 5.204, 15.583], [-10.904, 2.119, 15.561], [-2.728, 3.669, 17.177], [-6.008, 3.669, 17.177], [-2.729, 0.585, 17.186], [-6.004, 0.587, 17.192], [-12.543, 3.666, 17.196], [-9.268, 3.666, 17.206], [-12.543, 0.586, 17.206], [-9.268, 0.586, 17.208], [-7.634, 2.128, 18.716], [-4.369, 2.13, 18.688], [-1.103, 2.128, 18.704], [-10.906, 2.127, 18.706], [-7.634, 5.205, 18.711], [-4.369, 5.204, 18.694], [-1.102, 5.202, 18.698], [-10.906, 5.203, 18.725], [-9.271, 0.591, 20.352], [-6.006, 0.59, 20.335], [-2.734, 0.589, 20.321], [-12.539, 0.59, 20.348], [-9.272, 3.666, 20.351], [-6.006, 3.667, 20.325], [-2.734, 3.666, 20.334], [-12.537, 3.665, 20.337]]}}], "notes_on_the_results": {"notes": ["the search could add or remove atoms at the chemical potentials given, as if from a reservoir, and the interface energy includes what that gained; had the two crystals been their only source, with pure elements left over or the alloy's proportions shifted, the same cells would give 0.92 J/m², or less if those elements reacted in turn"]}, "run_times": ["structure search with the learned potential PET-MAD, 3 runs (100 to 152 atoms): 689 to 753 s each on 16 vCPUs (AMD EPYC).", "r²SCAN relaxation in our DFT code (146 atoms): 119 s on 16 vCPUs (AMD EPYC).", "r²SCAN single point in our DFT code (146 atoms): 600 s on 16 vCPUs (AMD EPYC)."]}